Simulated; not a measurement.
{"formula": "Rb2Cd3(SO4)3(OH)2·2H2O", "space_group": "Cmc2_1", "property": "orbital make-up of the electronic states", "method": {"name": "r²SCAN, with Löwdin's projections of the states", "program": "our DFT code", "known_error": "In our tests on 61 crystals, our DFT code and VASP agreed within 0.05 eV on a centre and 1 point on a share nine times in ten, but another choice of orbitals often changes a share by 10 to 60% of itself, and typically moves a centre by 0.1 eV, or by 0.3 for an early metal's d and 0.7 for a metal's p."}, "notes": ["Our DFT code projects the states on free atoms' orbitals, made orthogonal by Löwdin's method, and our own script averages over energy, so counts and shares are approximate.", "A shell's centre is the mean energy of the middle 80% of its filled states, over all its element's atoms, and its marks are the means around their 10% and 90% points. Its count includes its share of the bonds, so a formally empty shell has one too.", "What a shell has below the lowest energy that is counted, as in the 2s bands of N, O and F, is left out, so its count can be short.", "In our tests against measurement (in arXiv:1505.05245 and arXiv:2007.11150), r²SCAN put the d states of Zn and Cd 1.6 to 3.2 eV too high.", "Energies are from the valence-band top, and states are counted down to −12 eV, or −17 for Rb 4p and Cd 4d. A shell may have gaps between its marks, so its centre is a mean and needn't be a level. Weight in a distant band can pull a mark far out, and the centre too.", "The shares of the highest filled and the lowest empty state are means over any states that are degenerate with them. Those within 0.3 eV can differ, since a flatter band nearby can outweigh that state.", "These states are calculated without spin–orbit coupling, which would split Rb 4p.", "The remaining notes are on the crystal's structure and ground state.", "The gap in r²SCAN is typically 20 to 30% too narrow, by our tests."], "caution": "Some of these results are doubtful; see the notes after them.", "structure": {"cell": {"a": 18.438, "b": 8.113, "c": 10.268}, "sites": [["Rb", "8b", 0.1871, 0.0418, 0], ["Cd", "4a", 0, 0.1857, 0.2677], ["Cd", "8b", 0.0941, 0.4655, 0.5572], ["H", "4a", 0, 0.4319, 0.3886], ["H", "4a", 0, 0.4508, 0.7502], ["H", "8b", 0.0897, 0.1823, 0.7169], ["H", "8b", 0.1696, 0.2504, 0.7234], ["S", "4a", 0, 0.1904, 0.9387], ["S", "8b", 0.181, 0.3003, 0.2759], ["O", "4a", 0, 0.0806, 0.0536], ["O", "4a", 0, 0.0905, 0.8157], ["O", "4a", 0, 0.3421, 0.4502], ["O", "4a", 0, 0.4599, 0.188], ["O", "8b", 0.066, 0.2941, 0.9362], ["O", "8b", 0.125, 0.1679, 0.2695], ["O", "8b", 0.1286, 0.2278, 0.664], ["O", "8b", 0.1629, 0.422, 0.3776], ["O", "8b", 0.1858, 0.3837, 0.1465], ["O", "8b", 0.2514, 0.223, 0.3058]], "relaxed_in": "r²SCAN", "starting_structure": "a calculated one from the Materials Project"}, "values": {"filled_shells": {"Rb 4p": {"electrons_per_atom": 6.0, "centre_eV": -8.53, "lower_mark_eV": -8.7, "upper_mark_eV": -8.3}, "Cd 4d": {"electrons_per_atom": 10.0, "centre_eV": -5.93, "lower_mark_eV": -7.0, "upper_mark_eV": -4.1}, "H 1s": {"electrons_per_atom": 0.3, "centre_eV": -6.66, "lower_mark_eV": -8.1, "upper_mark_eV": -4.0}, "S 3p": {"electrons_per_atom": 1.2, "centre_eV": -6.06, "lower_mark_eV": -7.2, "upper_mark_eV": -3.8}, "O 2p": {"electrons_per_atom": 5.0, "centre_eV": -2.97, "lower_mark_eV": -7.1, "upper_mark_eV": -0.4}}, "shares_within_0.3_eV_of_the_valence_band_top_percent": {"O 2p": 91, "Cd 4d": 7, "the rest": 2}, "shares_within_0.3_eV_of_the_conduction_band_bottom_percent": {"H 1s": 9, "O 2p": 7, "the rest": 84}, "shares_of_the_highest_filled_state_percent": {"O 2p": 89, "Cd 4d": 9, "the rest": 1}, "shares_of_the_lowest_empty_state_percent": {"H 1s": 8, "O 2p": 5, "the rest": 86}}, "ground_state": {"method": "r²SCAN", "program": "our DFT code", "energy_above_hull_meV_per_atom": 12, "magnetic_order": "none"}, "notes_on_the_results": {"notes": ["The highest energy at which Rb 4p holds most of the states is −8.39 eV, and the next band begins 0.65 eV above that.", "The rest of the states lies in shells that aren't named, such as most elements' outer s, or in no orbital, as between the atoms. At the conduction-band bottom it is so large that the named shells are a poor description. Most metals' empty p shells aren't projected on, so their neighbours' counts and shares take in part of that weight."]}, "run_times": {"this_property": ["Our DFT code, r²SCAN single point with density of states (60 atoms, 48 k-points, 384-point k-mesh for the density of states): 5.2 min on 16 vCPUs (AMD EPYC)."]}}